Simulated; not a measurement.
{"formula": "Mo4Fe2N", "space_group": "Fd-3m", "property": "orbital make-up of the electronic states", "method": {"name": "r²SCAN, with Löwdin's projections of the states", "program": "our DFT code", "known_error": "In our tests on 61 crystals, our DFT code and VASP agreed within 0.05 eV on a centre and 1 point on a share nine times in ten, but another choice of orbitals often changes a share by 10 to 60% of itself, and typically moves a centre by 0.1 eV, or by 0.3 for an early metal's d and 0.7 for a metal's p."}, "notes": ["Our DFT code projects the states on free atoms' orbitals, made orthogonal by Löwdin's method, and our own script averages over energy, so counts and shares are approximate.", "A shell's centre is the mean energy of the middle 80% of its filled states, over all its element's atoms, and its marks are the means around their 10% and 90% points. Its count includes its share of the bonds, so a formally empty shell has one too.", "What a shell has below the lowest energy that is counted, as in the 2s bands of N, O and F, is left out, so its count can be short.", "Energies are from the Fermi level, and states are counted down to −12 eV. A shell may have gaps between its marks, so its centre is a mean and needn't be a level. Weight in a distant band can pull a mark far out, and the centre too.", "Densities of states are of both spins, and are converged to about 5%, except beside narrow peaks and in dips. Those at the Fermi level are averaged over about 0.1 eV, so beside a steep edge they take in its tail.", "The rest of the states lies in shells that aren't named, such as most elements' outer s, or in no orbital, as between the atoms. Most metals' empty p shells aren't projected on, so their neighbours' counts and shares take in part of that weight.", "The remaining notes are on the crystal's structure and ground state.", "r²SCAN can give a metal moments that are too large, or that the real one lacks, and can choose the wrong order.", "r²SCAN puts the magnetic metals Cr, Fe and Co too low in energy beside many of their compounds, so this crystal's energy above the hull may be too high."], "structure": {"origin_choice": 2, "cell": {"a": 11.298}, "sites": [["Mo", "16c", 0, 0, 0], ["Mo", "48f", 0.4334, 0.125, 0.125], ["Fe", "32e", 0.2088, 0.2088, 0.2088], ["N", "16d", 0.5, 0.5, 0.5]], "relaxed_in": "r²SCAN", "starting_structure": "a calculated one from the Materials Project"}, "values": {"filled_shells": {"Mo 4d": {"electrons_per_atom": 5.1, "centre_eV": -2.97, "lower_mark_eV": -5.9, "upper_mark_eV": -0.7}, "Fe 3d": {"electrons_per_atom": 6.6, "centre_eV": -2.99, "lower_mark_eV": -4.8, "upper_mark_eV": -1.0}, "N 2p": {"electrons_per_atom": 4.0, "centre_eV": -6.55, "lower_mark_eV": -7.8, "upper_mark_eV": -3.8}}, "states_at_the_fermi_level_per_eV_per_atom": 0.72, "mean_states_per_eV_per_atom_in_ranges_from_the_fermi_level": {"−1.5 to 0 eV": 0.8, "−0.3 to 0 eV": 0.72, "0 to 0.3 eV": 0.65, "0 to 1.5 eV": 0.87}, "shares_at_the_fermi_level_percent": {"Mo 4d": 62, "Fe 3d": 30, "N 2p": 3, "the rest": 5}, "states_at_the_fermi_level_per_eV_per_atom_of_its_element": {"Mo 4d": 0.77, "Fe 3d": 0.76, "N 2p": 0.14}}, "ground_state": {"method": "r²SCAN", "program": "our DFT code", "energy_above_hull_meV_per_atom": 81, "magnetic_order": "ferromagnetic"}, "notes_on_the_results": {"notes": ["Within 1.5 eV of the Fermi level the density of states, per eV and atom and averaged over about 0.1 eV, is highest (1.33) at the lower end of that range. Within 1.5 eV of the Fermi level it is lowest (0.44) at −0.75 eV."]}, "run_times": {"this_property": ["Our DFT code, r²SCAN single point with density of states (28 atoms, 6×6×6 k-mesh, 10×10×10 k-mesh for the density of states, spin-polarised): 77 s on 16 vCPUs (Intel Xeon)."]}}